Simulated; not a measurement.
{"formula": "AgNiO2", "space_group": "R-3m", "property": "magnetic moments under pressure", "method": {"name": "r²SCAN+U (U = 2.4 eV on Ni), from cells of slightly less and more volume with the shape and atoms relaxed, at 0 K", "program": "dft", "known_error": "In our tests of r²SCAN on three strongly magnetic metals, the net moment's fall with pressure was within 12% of the measured one in two of them, but three times too small in YFe₂, and in 29 crystals whose d ln m/d ln V was 1 or more, another meta-GGA found no magnetic order in half, and typically differed by a factor of two in the rest."}, "notes": ["The remaining notes are on the crystal's structure and ground state.", "r²SCAN+U can choose the wrong magnetic order, or give one to a crystal that really has none."], "caution": "The crystal's structure or ground state is in some doubt; see the notes after the results.", "values": {"log_moment_slope_with_log_volume": 1.11, "hydrostatic_bulk_modulus_GPa": 147}, "structure": {"cell": {"a": 2.946, "c": 18.313}, "sites": [["Ag", "3a", 0, 0, 0], ["Ni", "3b", 0, 0, 0.5], ["O", "6c", 0, 0, 0.1124]], "relaxed_in": "r²SCAN+U (U = 2.4 eV on Ni)", "starting_structure": "a measured one from the Crystallography Open Database"}, "ground_state": {"method": "r²SCAN+U", "program": "dft", "energy_above_hull_meV_per_atom": 0, "magnetic_order": "ferromagnetic"}, "notes_on_the_results": {"notes": ["With 2% less and more volume (steps of 0.02 in ln V), and the shape and atoms relaxed, in the same magnetic order, the pressure changes by +3.09 and −2.81 GPa, which is a bulk modulus of 147 GPa. Each 1% of volume changes a by 0.43% and c by 0.14%.", "The integral of the spin density's size, which is 0.42 μB per atom, changes by −2.17% when squeezed and by +2.26% when stretched, so d ln m/d ln V is 1.11. The net moment doesn't change.", "The remaining notes are on the crystal's structure and ground state.", "The crystal comes out as a metal with its U, which suits insulators: a U favours moments, and an order of charges or orbitals that would open a gap can be missed."]}, "run_times": {"this_property": ["r²SCAN+U relaxation in a fixed cell, 5 runs (4 atoms, 5,324 k-points, spin-polarised): from 13 s (1 step) to 21 s (3 steps) on 16 vCPUs, summing to 84 s."]}}